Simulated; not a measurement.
{"material": "Sn(100) on B-ended AlB₂(10−14) (aluminium diboride structure)", "family": "metal films on borides", "design": {"metal": "Sn(100)", "substrate": "AlB2(10-14):B"}, "interface": "Sn(100) on B-ended AlB₂(10−14) (aluminium diboride structure)", "metal_structure": "β-tin", "model": "A clean film on a clean face, at 0 K. It is strained to a common cell with at least six of its atoms to a layer, and never to a smaller one or a multiple of that, even where the two lattices match, so it usually meets the face at many different sites. The work of adhesion is the work to part them, or twice the metal's surface energy if that is less. The contact angle follows from it by the Young–Dupré equation.", "method": "r²SCAN+rVV10 with PAW at 450 eV, in the DFT code. The learned potential PET-MAD searched for the face's reconstruction and the film's placing, and DFT relaxed the lowest that it found, with the ceramic's lower half held and the film's outer layers rigid. There is no dipole correction. Each material's crystal and surface energy, and an insulator's band edges, were calculated once beforehand, and aren't among this design's timed runs.", "check_against_measurements": {"summary": "The work of adhesion was compared with published wetting, mostly read at second hand (Samsonov 1973, Passerone 2006 and 2007, and others). Nearly all is of liquid drops, whose works were divided by 0.78, the median ratio of the liquids' measured tensions to the calculated surface energies. On 18 pairs, changes were 1.21 J/m² off, against 1.36 for predicting none. All 18 were calculated to wet fully, though 13 were measured at over 90°, perhaps on oxidised faces. Each value is then twice the metal's surface energy, whatever the substrate. With one disputed pair, Cu on TiB₂, the method is no better than predicting no change. The height is unchecked. Those pairs are all on TiB₂, ZrB₂ and HfB₂, so the other borides are unchecked, as are films of Sb, Bi and compounds.", "properties": {"work of adhesion": {"bar": "missed, with an error in a change of 1.21 J/m² where at most 0.45 was allowed, and 55% of signs right where 80% were needed", "least_change_taken_as_resolved": "1.3 J/m²"}}}, "known_limit": "The work to part is the strained film's, while the metal's surface energy is the unstrained one. The contact angle, the cap on the work of adhesion and any interface energy therefore mix the two, and may be biased where the strain changes the film's area by over 5%, as it does in this cell. The size of that bias wasn't calculated.", "warnings": ["This face's ending names its highest atoms, or an ionic crystal's highest cation, which needn't make up its whole outer plane."], "work_of_adhesion_J_per_m2": 1.19, "work_to_part_J_per_m2": 1.35, "work_to_part_before_sides_relax_J_per_m2": 1.72, "work_to_part_by_PET_MAD_J_per_m2": 1.1, "given_back_as_sides_relax_J_per_m2": {"film": 0.25, "ceramic": 0.12}, "contact_angle_degrees": 0, "metal_surface_energy_J_per_m2": 0.59, "ceramic_surface_energy_mean_of_both_faces_J_per_m2": 1.82, "first_layer_above_highest_ceramic_atom_angstrom": 1.85, "first_layer_to_nearest_ceramic_atom": {"Sn–B": {"least_angstrom": 2.35, "mean_angstrom": 2.84, "film_atoms": 10, "film_atoms_near_the_least": 7, "near_means_within_angstrom": 0.35}, "Sn–Al": {"least_angstrom": 2.72, "mean_angstrom": 3.43, "film_atoms": 10, "film_atoms_near_the_least": 3, "near_means_within_angstrom": 0.35}}, "in_the_top_angstrom_of_a_cell_of_the_bare_face": "4 B and 2 Al", "area_angstrom2": 97.6, "film_principal_strains": [0.0426, 0.0116], "angle_as_laid_between_film_shortest_in_plane_bond_and_face_shortest_repeat_degrees": 31.2, "k_mesh": [3, 3, 1], "crystals": ["AlB₂ is indexed in P6/mmm, with a = 2.994 Å, c = 3.259 Å, as DFT relaxed it. It started from the Materials Project's entry mp-944, which PET-MAD relaxed first."], "structure_relaxed_by_PET_MAD": {"cell_angstrom": [[4.333, 7.866, 0.0], [-8.077, 7.866, 0.0], [0.0, 0.0, 29.802]], "elements": ["B", "B", "B", "B", "B", "B", "Al", "Al", "Al", "B", "B", "B", "B", "B", "B", "Al", "Al", "Al", "B", "B", "B", "B", "B", "B", "Al", "Al", "Al", "B", "B", "B", "B", "B", "B", "Al", "Al", "Al", "B", "B", "B", "B", "B", "B", "Al", "Al", "Al", "B", "B", "B", "B", "B", "B", "Al", "Al", "Al", "B", "B", "B", "B", "B", "B", "Al", "Al", "Al", "B", "B", "B", "B", "B", "B", "Al", "Al", "Al", "B", "B", "B", "B", "B", "B", "Al", "Al", "Al", "B", "B", "B", "B", "B", "B", "Al", "Al", "Al", "B", "B", "B", "B", "B", "B", "Al", "Al", "Al", "Sn", "Sn", "Sn", "Sn", "Sn", "Sn", "Sn", "Sn", "Sn", "Sn", "Sn", "Sn", "Sn", "Sn", "Sn", "Sn", "Sn", "Sn", "Sn", "Sn", "Sn", "Sn", "Sn", "Sn", "Sn", "Sn", "Sn", "Sn", "Sn", "Sn", "Sn", "Sn", "Sn", "Sn", "Sn", "Sn", "Sn", "Sn", "Sn", "Sn"], "positions_angstrom": [[1.051, 6.267, 13.634], [-0.41, 3.657, 13.614], [2.485, 8.876, 13.643], [1.027, 4.567, 13.42], [-0.409, 1.936, 13.43], [2.472, 7.185, 13.437], [-2.493, 8.181, 13.227], [-3.848, 5.556, 13.197], [-0.959, 10.765, 13.244], [-7.022, 8.986, 12.939], [-4.137, 14.228, 12.932], [-5.574, 11.628, 12.936], [-5.597, 9.909, 12.686], [-7.029, 7.288, 12.695], [-4.142, 12.53, 12.672], [-0.826, 5.556, 12.535], [-2.257, 2.959, 12.583], [0.632, 8.234, 12.543], [-4.162, 9.124, 12.163], [-5.6, 6.492, 12.173], [-2.71, 11.74, 12.181], [-4.164, 7.413, 11.903], [-1.261, 12.646, 11.929], [-2.711, 10.032, 11.918], [2.079, 5.698, 11.725], [0.644, 3.06, 11.74], [3.532, 8.313, 11.742], [-2.68, 6.608, 11.488], [0.202, 11.846, 11.455], [-1.244, 9.228, 11.464], [-1.262, 7.535, 11.169], [-2.712, 4.911, 11.155], [0.18, 10.151, 11.156], [-5.99, 8.42, 10.948], [-3.102, 13.671, 10.958], [-4.554, 11.044, 10.956], [0.174, 6.744, 10.655], [-1.277, 4.123, 10.631], [1.616, 9.364, 10.643], [0.17, 5.035, 10.415], [-1.276, 2.414, 10.424], [1.615, 7.657, 10.414], [-3.146, 8.568, 10.121], [-4.592, 5.939, 10.12], [-1.704, 11.188, 10.128], [1.615, 4.238, 9.9], [0.17, 1.618, 9.909], [3.061, 6.86, 9.901], [-6.461, 10.397, 9.638], [-7.905, 7.774, 9.641], [-5.016, 13.018, 9.635], [-1.712, 6.069, 9.365], [-3.156, 3.447, 9.365], [-0.267, 8.691, 9.365], [-5.028, 9.605, 9.106], [-6.472, 6.982, 9.106], [-3.584, 12.227, 9.106], [-5.03, 7.896, 8.849], [-2.141, 13.14, 8.849], [-3.585, 10.518, 8.849], [1.177, 6.187, 8.588], [-0.267, 3.565, 8.588], [2.621, 8.81, 8.588], [-3.581, 7.098, 8.339], [-0.692, 12.342, 8.339], [-2.137, 9.72, 8.339], [-2.162, 8.025, 8.02], [-3.607, 5.403, 8.02], [-0.718, 10.647, 8.02], [-6.932, 8.946, 7.814], [-4.043, 14.19, 7.814], [-5.487, 11.568, 7.814], [-0.69, 7.216, 7.564], [-2.135, 4.594, 7.564], [0.754, 9.838, 7.564], [-0.691, 5.507, 7.35], [-2.136, 2.885, 7.35], [0.753, 8.129, 7.35], [-3.943, 9.012, 6.724], [-5.388, 6.39, 6.724], [-2.499, 11.634, 6.724], [0.753, 4.712, 6.796], [-0.691, 2.09, 6.796], [2.198, 7.335, 6.796], [2.181, 5.635, 6.53], [0.737, 3.013, 6.53], [3.625, 8.257, 6.53], [-2.53, 6.521, 6.093], [-3.975, 3.899, 6.093], [-1.086, 9.143, 6.093], [-5.839, 10.054, 6.08], [-7.284, 7.432, 6.08], [-4.395, 12.676, 6.08], [-5.896, 8.376, 5.984], [-3.007, 13.62, 5.984], [-4.451, 10.998, 5.984], [0.362, 6.635, 5.5], [-1.082, 4.013, 5.5], [1.806, 9.257, 5.5], [3.545, 15.173, 15.142], [-2.273, 11.149, 15.736], [-2.906, 14.121, 15.051], [-3.447, 17.038, 15.648], [3.54, 12.257, 15.836], [1.439, 9.181, 15.757], [0.603, 12.094, 15.607], [-0.056, 15.285, 15.629], [-0.798, 18.338, 15.059], [-1.565, 21.337, 15.719], [1.806, 7.05, 18.477], [1.063, 10.226, 18.635], [0.319, 13.347, 18.44], [-0.407, 16.465, 18.44], [-1.142, 19.501, 18.551], [3.142, 14.523, 18.519], [2.43, 17.543, 18.415], [-2.687, 12.867, 18.477], [-3.41, 15.89, 18.607], [3.956, 11.141, 18.592], [2.931, 15.411, 21.368], [-2.151, 10.692, 21.368], [-2.9, 13.838, 21.368], [-3.649, 16.984, 21.368], [3.68, 12.265, 21.368], [1.326, 9.118, 21.368], [0.577, 12.265, 21.368], [-0.172, 15.411, 21.368], [-0.921, 18.558, 21.368], [-1.669, 21.704, 21.368], [1.888, 6.758, 24.302], [1.139, 9.905, 24.302], [0.39, 13.051, 24.302], [-0.359, 16.198, 24.302], [-1.108, 19.344, 24.302], [3.118, 14.625, 24.302], [2.369, 17.771, 24.302], [-2.712, 13.052, 24.302], [-3.461, 16.198, 24.302], [3.867, 11.478, 24.302]]}, "structure_relaxed_by_DFT": {"cell_angstrom": [[4.333, 7.866, 0.0], [-8.077, 7.866, 0.0], [0.0, 0.0, 29.802]], "elements": ["B", "B", "B", "B", "B", "B", "Al", "Al", "Al", "B", "B", "B", "B", "B", "B", "Al", "Al", "Al", "B", "B", "B", "B", "B", "B", "Al", "Al", "Al", "B", "B", "B", "B", "B", "B", "Al", "Al", "Al", "B", "B", "B", "B", "B", "B", "Al", "Al", "Al", "B", "B", "B", "B", "B", "B", "Al", "Al", "Al", "B", "B", "B", "B", "B", "B", "Al", "Al", "Al", "B", "B", "B", "B", "B", "B", "Al", "Al", "Al", "B", "B", "B", "B", "B", "B", "Al", "Al", "Al", "B", "B", "B", "B", "B", "B", "Al", "Al", "Al", "B", "B", "B", "B", "B", "B", "Al", "Al", "Al", "Sn", "Sn", "Sn", "Sn", "Sn", "Sn", "Sn", "Sn", "Sn", "Sn", "Sn", "Sn", "Sn", "Sn", "Sn", "Sn", "Sn", "Sn", "Sn", "Sn", "Sn", "Sn", "Sn", "Sn", "Sn", "Sn", "Sn", "Sn", "Sn", "Sn", "Sn", "Sn", "Sn", "Sn", "Sn", "Sn", "Sn", "Sn", "Sn", "Sn"], "positions_angstrom": [[1.012, 6.298, 13.63], [-0.447, 3.698, 13.596], [2.454, 8.91, 13.66], [0.982, 4.604, 13.389], [-0.44, 1.97, 13.423], [2.422, 7.227, 13.415], [-2.585, 8.233, 13.292], [-3.901, 5.586, 13.187], [-1.003, 10.767, 13.214], [-7.066, 9.019, 12.881], [-4.177, 14.265, 12.899], [-5.616, 11.658, 12.897], [-5.632, 9.935, 12.667], [-7.064, 7.319, 12.666], [-4.175, 12.558, 12.65], [-0.887, 5.571, 12.534], [-2.312, 3.009, 12.618], [0.606, 8.272, 12.538], [-4.192, 9.143, 12.154], [-5.626, 6.514, 12.174], [-2.736, 11.758, 12.176], [-4.187, 7.432, 11.904], [-1.289, 12.666, 11.926], [-2.74, 10.046, 11.912], [2.085, 5.71, 11.722], [0.625, 3.067, 11.736], [3.528, 8.333, 11.742], [-2.71, 6.626, 11.454], [0.175, 11.865, 11.425], [-1.276, 9.235, 11.436], [-1.277, 7.537, 11.174], [-2.731, 4.918, 11.151], [0.161, 10.162, 11.161], [-6.008, 8.431, 10.954], [-3.116, 13.676, 10.965], [-4.559, 11.063, 10.962], [0.17, 6.74, 10.661], [-1.283, 4.125, 10.637], [1.608, 9.368, 10.661], [0.164, 5.036, 10.404], [-1.282, 2.417, 10.411], [1.605, 7.658, 10.406], [-3.169, 8.587, 10.106], [-4.619, 5.955, 10.101], [-1.732, 11.206, 10.106], [1.605, 4.239, 9.889], [0.158, 1.621, 9.888], [3.053, 6.864, 9.893], [-6.467, 10.397, 9.63], [-7.913, 7.774, 9.627], [-5.022, 13.019, 9.63], [-1.712, 6.069, 9.365], [-3.156, 3.447, 9.365], [-0.267, 8.691, 9.365], [-5.028, 9.605, 9.106], [-6.472, 6.982, 9.106], [-3.584, 12.227, 9.106], [-5.03, 7.896, 8.849], [-2.141, 13.14, 8.849], [-3.585, 10.518, 8.849], [1.177, 6.187, 8.588], [-0.267, 3.565, 8.588], [2.621, 8.81, 8.588], [-3.581, 7.098, 8.339], [-0.692, 12.342, 8.339], [-2.137, 9.72, 8.339], [-2.162, 8.025, 8.02], [-3.607, 5.403, 8.02], [-0.718, 10.647, 8.02], [-6.932, 8.946, 7.814], [-4.043, 14.19, 7.814], [-5.487, 11.568, 7.814], [-0.69, 7.216, 7.564], [-2.135, 4.594, 7.564], [0.754, 9.838, 7.564], [-0.691, 5.507, 7.35], [-2.136, 2.885, 7.35], [0.753, 8.129, 7.35], [-3.943, 9.012, 6.724], [-5.388, 6.39, 6.724], [-2.499, 11.634, 6.724], [0.753, 4.712, 6.796], [-0.691, 2.09, 6.796], [2.198, 7.335, 6.796], [2.181, 5.635, 6.53], [0.737, 3.013, 6.53], [3.625, 8.257, 6.53], [-2.53, 6.521, 6.093], [-3.975, 3.899, 6.093], [-1.086, 9.143, 6.093], [-5.839, 10.054, 6.08], [-7.284, 7.432, 6.08], [-4.395, 12.676, 6.08], [-5.896, 8.376, 5.984], [-3.007, 13.62, 5.984], [-4.451, 10.998, 5.984], [0.362, 6.635, 5.5], [-1.082, 4.013, 5.5], [1.806, 9.257, 5.5], [3.519, 15.221, 15.152], [-2.27, 11.036, 15.7], [-2.986, 14.031, 15.064], [-3.421, 17.01, 15.614], [3.502, 12.268, 15.807], [1.348, 9.272, 15.724], [0.564, 12.164, 15.589], [-0.282, 15.431, 15.566], [-0.834, 18.454, 15.116], [-1.616, 21.413, 15.759], [1.734, 7.074, 18.41], [1.036, 10.234, 18.584], [0.26, 13.36, 18.314], [-0.45, 16.476, 18.385], [-1.158, 19.521, 18.454], [3.078, 14.564, 18.416], [2.411, 17.55, 18.329], [-2.742, 12.89, 18.397], [-3.452, 15.885, 18.526], [3.945, 11.126, 18.524], [2.914, 15.426, 21.305], [-2.167, 10.706, 21.305], [-2.916, 13.853, 21.305], [-3.665, 17.0, 21.305], [3.663, 12.28, 21.305], [1.31, 9.133, 21.305], [0.561, 12.28, 21.305], [-0.188, 15.426, 21.305], [-0.937, 18.573, 21.305], [-1.686, 21.719, 21.305], [1.871, 6.773, 24.238], [1.122, 9.92, 24.238], [0.374, 13.066, 24.238], [-0.375, 16.213, 24.238], [-1.124, 19.359, 24.238], [3.102, 14.64, 24.238], [2.353, 17.786, 24.238], [-2.729, 13.066, 24.238], [-3.478, 16.213, 24.238], [3.85, 11.493, 24.238]]}, "work_of_adhesion_is_capped": "The calculated work to part is larger than the metal's own work of cohesion, so the work of adhesion is the latter. The work to part is the interface's, and a margin of under about 0.1 J/m² doesn't settle which would break first.", "run_times": ["search of a film's placings with PET-MAD (139 atoms): 88 s on 16 vCPUs (Intel Xeon).", "r²SCAN+rVV10 relaxation of a slab, 5 runs (40 to 139 atoms): 72 to 464 s each on 16 vCPUs (AMD EPYC, Intel Xeon)."]}